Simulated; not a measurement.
{"formula": "BaMg5", "space_group": "F-43m", "property": "relaxed structure and formation energy", "method": {"name": "r²SCAN", "program": "dft", "known_error": "On alloys and other crystals with few anions or none in our tests, it missed measured formation enthalpies by 0.05 eV per atom and volumes by 1.5% on average. Its competing phases and elements may have used any of our builds. Put on one zero, their energies agreed within 0.13 meV per atom in nine of ten, but about one magnetic run in fifty ended in another state."}, "notes": ["A learned potential took the relaxation's first steps, and DFT finished it. No distortion of lower symmetry was looked for, except any that an order of spins or orbitals brings, so the crystal may be unstable against one.", "The hull is built from a list of measured and predicted phases of these elements, in the same method. Most of those were relaxed by a learned potential and then loosely by DFT, which in a few left the potential's cell as it was.", "The states at the Fermi level are averaged over about 0.1 eV.", "A label such as Mg1 counts that element's sites, in the structure's order.", "The formation energy is relative to bcc Ba and hcp Mg."], "caution": "Some of these results are doubtful; see the notes after them.", "structure": {"cell": {"a": 8.824}, "sites": [["Ba", "4a", 0, 0, 0], ["Mg", "4c", 0.25, 0.25, 0.25], ["Mg", "16e", 0.6243, 0.6243, 0.6243]], "relaxed_in": "r²SCAN", "before_relaxation": {"source": "a calculated one from the Alexandria database", "space_group": "F-43m", "cell": {"a": 8.843}, "sites": [["Ba", "4a", 0, 0, 0], ["Mg", "4c", 0.25, 0.25, 0.25], ["Mg", "16e", 0.6243, 0.6243, 0.6243]]}}, "values": {"formation_energy_eV_per_atom": 0.01, "energy_above_hull_meV_per_atom": 88, "cohesive_energy_eV_per_atom": 1.75, "band_gap_eV": 0.0, "states_at_fermi_level_per_eV_per_atom": 0.63, "unenhanced_sommerfeld_coefficient_mJ_per_K2_per_mol_of_atoms": 1.48, "density_g_per_cm3": 2.5, "volume_Å3_per_atom": 28.63, "magnetic_order": "none", "dimensions_of_bonding": 3, "is_polar": false, "nearest_neighbours_Å": {"Mg–Mg": 3.1, "Ba–Mg": 3.66}, "neighbours": {"Ba": "16 Mg (12 at 3.66 and 4 at 3.82 Å)", "Mg1": "12 Mg at 3.66 Å and 4 Ba at 3.82 Å", "Mg2": "9 Mg (3 at 3.10, 3 at 3.14 and 3 at 3.66 Å) and 3 Ba at 3.66 Å [icosahedron]"}, "lowest_mixture_of_other_formulas": [{"formula": "Ba6Mg23", "space_group": "Fm-3m", "share_of_atoms": 0.604, "formation_energy_eV_per_atom": -0.084, "structure_is_from": "the Materials Project"}, {"formula": "Ba2Mg17", "space_group": "R-3m", "share_of_atoms": 0.396, "formation_energy_eV_per_atom": -0.068, "structure_is_from": "the Materials Project"}], "energy_above_that_mixture_meV_per_atom": 88}, "notes_on_the_results": {"notes": ["Another structure of this formula, one built by analogy with a form of SrMg₅, in space group P6/mmm, lies 80 meV per atom below the crystal. That structure has a formation energy of −0.070 eV per atom and 29.2 Å³ per atom, and is listed with 6 atoms in its primitive cell. On its own mesh of k-points, that structure's gap is zero in r²SCAN.", "No moments survive from a start with parallel spins. The first, coarse run had moments, which died in the relaxation."]}, "run_times": {"relaxation_and_ground_state": ["The learned potential PET-MAD, first guess at the structure, which DFT may not use (6 atoms): 15 s on 4 vCPUs (Intel Xeon).", "r²SCAN single point, 4 runs (6 atoms): from 9 s (8×8×8 k-mesh) to 19 s (4×4×4 k-mesh, spin-polarised) on 4 vCPUs (Intel Xeon), summing to 54 s.", "r²SCAN relaxation, 2 runs (6 atoms, 6×6×6 k-mesh, spin-polarised, 4 steps): 18 s each on 4 vCPUs (Intel Xeon).", "r²SCAN single point with band energies (6 atoms, 7×7×7 k-mesh, bands at 68 k-points): 29 s on 4 vCPUs (Intel Xeon).", "Together these used 8.9 vCPU-minutes."]}}